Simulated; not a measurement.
{"step": "Ti(C6H6)2* → Ti(C6H6)* + C6H6*", "abbreviations": {"C6H6": "benzene, C6H6"}, "face": "C54-TiSi₂(131)", "about": "Part of a network of reactions for the thermal atomic layer deposition of TiSi2 on itself. The slab was cut from the crystal at rev-vdW-DF2's lattice (a = 4.805, b = 8.267, c = 8.541 Å), and is 7.5 Å thick, with its lowest 50% of atoms held and Si and Ti outermost. In rev-vdW-DF2 its surface energy is 10% above that of the lowest face that was tried, (111), at chemical potentials midway between those of the film's equilibria with its two neighbouring solids. In rev-vdW-DF2's tests of this slab with Cl, CO and an adatom, a finer k-mesh than the energies' moved an energy of adsorption by up to 0.01 eV (0.8%), a wider cell (where the site was the same) by 0.008 eV (0.5%), and more held layers by 0.01 eV (0.7%), where the percentages are of those energies' mean size. By rev-vdW-DF2's static energies this ending would take up more Si even at the film's Si-poor limit, so a lone fragment here binds to a face that would probably be partly covered. The film is taken to be this form of the crystal, though it may grow in another, or be amorphous.", "method": "Plane-wave PAW DFT in our DFT code. rev-vdW-DF2 made the structures and vibrations, from starts that learned potentials proposed, and r²SCAN+rVV10, optB88-vdW and RPBE are single points on those structures. optB88-vdW is close kin to rev-vdW-DF2, so their agreement shows little, and RPBE has no dispersion, so it binds large fragments too weakly. A star marks what is adsorbed. Each fragment is alone in its cell on a clean face, where a film that grows is crowded and rough. Energies are electronic, with no zero-point energy unless they say so. The slab is Ti40Si80, with its lowest 60 atoms held, in a cell of 1.84 nm² by 27.5 Å, with a dipole correction. Its k-mesh is 2×2 shifted for structures and 3×3 for energies, which are extrapolated from a Gaussian smearing of 0.2 eV. Each energy had a search for lower electronic states. rev-vdW-DF2's also tested for a magnet, and the other methods have spin only where it found one. Wavenumbers are with the slab held still, so by the reduced mass the stretch of a bond to one of its atoms is too low, by up to about half where that atom is much the lighter. Reactants and products are each at their lowest found, and apart, from runs that aren't among those timed here. For a metal complex that any cycle doses, a whole silane, H2, O2, O3 and N2O, that is only among the forms in which it lands from the gas. Free molecules and solids were relaxed in rev-vdW-DF2 too, in cells and meshes of their own, and each method has one cutoff for them and the slab. Atoms count as bonded within 1.22 times the sum of their covalent radii plus 0.1 Å, and hollows of different stacking aren't told apart.", "search": "The learned potential PET-MAD began 32 scans, and refined the lowest, which it also tried at 24 other places. Another learned potential climbed from 32 copies of the lowest tops. DFT tried 2 of the lowest paths, and a lower one may exist. Moves between sites and conformers are taken to be faster than the step. One calculator jumped between all these structures, which is the likely cause of any warning on its trajectory's energy.", "known_errors": ["Against 15 barriers of small molecules on Ru, Rh, Ir and NiAl, derived from measurements (three are those of functionals that match molecular beams, one of them RPBE), the mean absolute error was 0.41 eV (46% of the mean size) in rev-vdW-DF2, 0.50 (55%) in r²SCAN+rVV10, 0.35 (39%) in optB88-vdW and 0.16 (18%) in RPBE. On average rev-vdW-DF2 put the 7 from the gas 0.56 eV (77%) too low, the 5 splittings on the surface 0.29 eV (31%) too low and the 3 recombinations 0.28 eV (22%) too high. In rev-vdW-DF2, 29 differences between them of over 0.2 eV (0.87 on average) were 58% off, and 86% had the right sign. So rev-vdW-DF2 missed our pass mark (0.2 eV and 25%, with differences under 50% off and 85% right in sign). RPBE met it. Trends between faces are barely tested. No measured case had a halogen, a precursor or a large ligand, or was on Mo or a silicide.", "In all 26 whole reactions that were checked against tabulated enthalpies (of metal halides, carbonyls and RuO₄), all four methods put the way from the gaseous precursor to the film too far uphill, by a mean 1.6 to 1.9 eV a molecule (47% to 57% of the mean size). Their spread doesn't show this error, and how it's shared among the steps is unknown.", "A random 162 steps were searched again on PET-MAD alone, about three times as hard and from another seed. In rev-vdW-DF2 its top was over 0.1 eV lower (about 14% of a typical barrier) in 24, and that much higher in 11. Only 10 of the lower ones were converged saddles that lead to the products, and those were at most 0.5 eV lower.", "As a test of the program alone, VASP made r²SCAN+rVV10 single points on the same structures for 1099 steps of smaller fragments without spin. Its barriers differed from our DFT code's by a mean 0.004 eV (0.6% of their mean size), and by at most 0.03."], "outcome": "The top is a saddle that was converged on DFT's forces, with a negative curvature along its mode. DFT relaxations from its two sides gave the structures before and after it. Those could stop at 0.05 eV/Å, so either may be a shelf and no true minimum. The saddle's mode hardly changes the reacting Ti–C distance, so it's mainly another motion, such as a turn, a slide or an approach to the slab.", "top_above_the_reactants_eV": {"rev-vdW-DF2": 0.56, "r²SCAN+rVV10": 0.59, "optB88-vdW": 0.55, "RPBE": 1.08, "range": "0.53 eV, 76% of their mean size (0.04 eV without RPBE)"}, "top_above_the_free_molecule_eV": {"rev-vdW-DF2": -0.86, "r²SCAN+rVV10": -0.9, "optB88-vdW": -0.94, "RPBE": 0.88, "range": "1.82 eV, 203% of their mean size (0.08 eV without RPBE)", "signs": "differ, but only by RPBE's"}, "reaction_energy_eV": {"rev-vdW-DF2": -2.03, "r²SCAN+rVV10": -2.06, "optB88-vdW": -1.97, "RPBE": -1.34, "range": "0.72 eV, 39% of their mean size (0.09 eV without RPBE)", "signs": "agree"}, "rates": {"about": "By transition-state theory, at kT/h over the highest in free energy of the top and the two sides, with no tunnelling, diffusion or count of equivalent paths. Where two fragments meet, a constant is per site, and is to be multiplied by both coverages. The adsorbate's atoms vibrate harmonically on a rigid slab, with imaginary modes and those under 50 cm⁻¹ raised to that, which understates the entropy of what is loosely bound.", "°C": [200, 300, 400], "forward": {"rev-vdW-DF2_zero_point_change_to_the_top_eV": -0.05, "rev-vdW-DF2_prefactor_over_the_top_at_300_°C_per_s": "4.3e+11", "log10_rate_constant_per_s": {"rev-vdW-DF2": [6.2, 7.1, 7.8], "r²SCAN+rVV10": [5.9, 6.9, 7.6], "optB88-vdW": [6.3, 7.2, 7.9], "RPBE": [0.6, 2.6, 3.9], "range": [5.7, 4.6, 4.0], "range_without_RPBE": [0.4, 0.3, 0.3]}}, "backward": {"rev-vdW-DF2_zero_point_change_to_the_top_eV": -0.08, "rev-vdW-DF2_prefactor_over_the_top_at_300_°C_per_s": "8.4e+12", "log10_rate_constant_per_s": {"rev-vdW-DF2": [-13.9, -9.2, -5.8], "r²SCAN+rVV10": [-14.5, -9.7, -6.3], "optB88-vdW": [-13.1, -8.5, -5.3], "RPBE": [-12.0, -7.7, -4.6], "range": [2.5, 2.0, 1.7], "range_without_RPBE": [1.4, 1.2, 1.0]}}, "from_the_gas": {"about": "Of an ideal gas that is trapped at every collision, and then either leaves or takes this step, on 15 sites a nm².", "collisions_per_site_and_s_at_10_Pa": [5700.0, 5100.0, 4700.0], "log10_chance_per_collision": {"rev-vdW-DF2": [0.0, 0.0, 0.0], "r²SCAN+rVV10": [0.0, 0.0, 0.0], "optB88-vdW": [0.0, 0.0, 0.0], "RPBE": [-14.7, -12.9, -11.7], "range": [14.7, 12.9, 11.7], "range_without_RPBE": [0.0, 0.0, 0.0]}}}, "in_rev-vdW-DF2": {"apart": {"Ti(C6H6)2*": "C to 1 Ti (×2)", "Ti(C6H6)*": "Ti to 3 Si and 2 Ti; C to 1 Ti", "C6H6*": "C to 1 Ti (×6)"}, "along_the_path": {"before": {"eV_against_the_top_on_the_structures_mesh": -0.5, "parting_Ti1–C6_Å": 2.35, "bonded": "C to 1 Ti (×2); H to 1 Ti (×2)"}, "top": {"eV_against_the_top_on_the_structures_mesh": 0.0, "parting_Ti1–C6_Å": 2.32, "bonded": "Ti to 1 Si and 1 Ti; C to 1 Ti (×2); H to 1 Ti (×2)"}, "after": {"eV_against_the_top_on_the_structures_mesh": -1.99, "parting_Ti1–C6_Å": 5.31, "bonded": "Ti to 3 Si and 2 Ti; C to 1 Ti (×2)"}}, "at_the_top": {"bonds_to_the_slab_Å": {"Ti1–Si(s)": [2.85], "Ti1–Ti(s)": [3.12], "C6–Ti(s)": [2.43], "H7–Ti(s)": [1.92], "C24–Ti(s)": [2.35], "H25–Ti(s)": [2.01]}, "own_bonds_Å": {"Ti1–C4": 2.41, "C2–C4": 1.42, "Ti1–C6": 2.32, "C4–C6": 1.44, "C6–H7": 1.15, "Ti1–C8": 2.48, "C6–C8": 1.43, "C8–C10": 1.39, "C2–C12": 1.39, "C10–C12": 1.43, "Ti1–C14": 2.32, "Ti1–C16": 2.4, "C14–C16": 1.4, "Ti1–C18": 2.33, "C16–C18": 1.41, "Ti1–C20": 2.39, "C18–C20": 1.43, "Ti1–C22": 2.41, "C20–C22": 1.39, "Ti1–C24": 2.24, "C14–C24": 1.45, "C22–C24": 1.44}, "bader_charge_e": 0.02, "bader_charges_e": {"Ti1": 1.3, "C2": -0.03, "C4": -0.17, "C6": -0.35, "C8": -0.11, "C10": -0.07, "C12": -0.03, "C14": -0.14, "C16": -0.08, "C18": -0.15, "C20": -0.12, "C22": -0.1, "C24": -0.37}, "work_function_eV": {"clean": 4.37, "with_it": 3.55}, "d_band_centre_of_the_bonded_atoms_when_clean_eV": 0.95, "largest_move_of_a_slab_atom_Å": 0.25, "wavenumbers_cm-1": "147i 55 59 70 85 106 117 135 151 176 196 226 282 284 325 371 401 413 426 562 580 583 591 611 628 702 748 763 795 820 830 866 894 903 921 924 930 948 958 973 976 981 988 1062 1068 1121 1125 1139 1143 1168 1226 1272 1281 1320 1339 1389 1401 1420 1428 1443 1468 1498 1518 2275 2509 3052 3060 3074 3083 3088 3094 3102 3103 3103 3121", "structure_Å": "Ti1 0.00 0.00 2.57; C2 1.09 -2.03 4.32; H3 1.99 -2.02 4.94; C4 1.25 -2.04 2.91; H5 2.24 -2.10 2.46; C6 0.07 -2.27 2.10; H7 0.13 -1.84 1.04; C8 -1.22 -2.15 2.71; H9 -2.11 -2.22 2.09; C10 -1.32 -1.95 4.08; H11 -2.31 -1.84 4.53; C12 -0.16 -2.00 4.90; H13 -0.26 -1.96 5.99; C14 1.69 1.45 3.22; H15 2.75 1.40 3.00; C16 1.16 0.98 4.42; H17 1.81 0.47 5.13; C18 -0.24 1.00 4.66; H19 -0.64 0.54 5.56; C20 -1.10 1.73 3.79; H21 -2.16 1.83 4.02; C22 -0.56 2.34 2.67; H23 -1.21 2.92 2.00; C24 0.79 2.07 2.26; H25 1.24 2.79 1.51; Si(s) -1.52 0.50 0.21; Ti(s) 1.19 1.41 0.04; Ti(s) 0.45 -3.42 0.00"}}, "notes": ["Ti(C6H6)2* is taken as it lands from the gas, with no full bond from its Ti to the slab. A form with one may be much lower, and may be the one in which it lands on another face.", "Whatever has over nine atoms other than H is in a wider cell than the rest. Each energy is taken against its own cell's clean slab."], "run_times": ["a search for a fragment's poses with the learned potential PET-MAD (145 atoms): 1,911 s on 16 vCPUs (Intel Xeon).", "a search for a step's saddles with the learned potential PET-MAD (145 atoms): 3,092 s on 16 vCPUs (AMD EPYC).", "rev-vdW-DF2 search for a saddle and its ends in our DFT code, with the learned potential PET-MAD choosing the steps, 2 runs (145 atoms): 2,188 to 3,692 s each on 16 vCPUs (AMD EPYC).", "rev-vdW-DF2 relaxation of a slab in our DFT code (120 atoms): 102 s on 16 vCPUs (AMD EPYC).", "rev-vdW-DF2 single point on a slab in our DFT code, with a search for lower electronic states, 3 runs (120 to 145 atoms): 76 to 857 s each on 16 vCPUs (AMD EPYC, Intel Xeon).", "r²SCAN+rVV10 single point on a slab in our DFT code, with a search for lower electronic states, 2 runs (120 to 145 atoms): 217 to 379 s each on 16 vCPUs (AMD EPYC, Intel Xeon).", "optB88-vdW single point on a slab in our DFT code, with a search for lower electronic states, 2 runs (120 to 145 atoms): 125 to 180 s each on 16 vCPUs (AMD EPYC, Intel Xeon).", "RPBE single point on a slab in our DFT code, with a search for lower electronic states, 2 runs (120 to 145 atoms): 130 to 221 s each on 16 vCPUs (Intel Xeon).", "searches for saddles and their ends with a learned potential, and not DFT (145 atoms): 35 s on one shared H100.", "rev-vdW-DF2 force constants of an adsorbate by finite differences in our DFT code, 5 runs (145 atoms): 825 to 1,493 s each on 16 vCPUs (AMD EPYC, Intel Xeon)."]}